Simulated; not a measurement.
{"formula": "Cu3MgCo4O12", "space_group": "Im-3", "property": "band gap", "method": {"name": "HSE06, without phonons or spin–orbit coupling", "program": "The DFT code, with its own PAW data", "known_error": "We have no test on such magnets, and in our tests on 44 magnetic insulators of 3d metals HSE06 missed the measured gap by 0.7 eV on average."}, "notes": ["If this gap lies between the filled and the empty d levels of Co, HSE06 may overstate it, since in pyrite it sets such levels over 1 eV farther apart than GW does (Zhang and Jiang, 2021, Front. Chem. 9, 747972).", "HSE06 can hold up moments and open a false gap in a compound that is really a metal, as many with one d electron or a mixed valence are.", "The remaining notes are on the crystal's structure and ground state.", "r²SCAN binds monovalent Cu in oxides too weakly against divalent Cu and the metal, by about 0.1 eV for each Cu atom in our test against measurement. So it makes Cu₂O unstable against CuO and Cu, though the real one is stable.", "r²SCAN+U can choose the wrong magnetic order, or give one to a crystal that really has none."], "caution": "Some of these results are doubtful; see the notes after them.", "values": {"band_gap_eV": 1.36, "gap_type": "between opposite spins", "least_direct_gap_eV": null, "sizes_of_the_largest_moments_within_atomic_spheres_μB": {"Co": 1.05}}, "structure": {"cell": {"a": 7.043}, "sites": [["Cu", "6b", 0, 0.5, 0.5], ["Mg", "2a", 0, 0, 0], ["Co", "8c", 0.25, 0.25, 0.25], ["O", "24g", 0, 0.1725, 0.3054]], "relaxed_in": "r²SCAN+U (U = 2.3 eV on Co)", "starting_structure": "a calculated one from the Alexandria database"}, "ground_state": {"method": "r²SCAN+U", "program": "dft", "energy_above_hull_meV_per_atom": 97, "band_gap_eV": 0.0, "magnetic_order": "ferromagnetic"}, "notes_on_the_results": {"notes": ["The valence top is in the minority spin, and the conduction bottom in the other.", "By itself the majority spin has a gap of 1.45 eV, and the minority spin one of 1.76.", "The band edges were sought over the whole zone, but the least direct gap wasn't.", "HSE06's state is the lowest that the DFT code found in a search among other orbitals, spin states and valences, in the ground state's cell and magnetic order.", "It lies 15 meV per atom below the state that HSE06 reaches without a search, which has no gap.", "That search began from the moments of a lower state that a first one had met.", "Atoms of Co whose moments are alike in size in r²SCAN+U, at about 0.03 μB, have from 0.01 to 1.05 μB in it.", "Its electrons have less symmetry than the structure, which wasn't relaxed in that state.", "A distortion would probably widen the gap.", "The search can miss a lower state, and doesn't try orders of the charges or orbitals that need a larger cell.", "The gap is from a k-mesh of 108 points, and changes by under 1% on one of 256.", "The moments change markedly in HSE06: one on Co is 1.05 μB, against 0.03 μB in r²SCAN+U.", "HSE06's run for the gap ends with other moments than the ground state's: the net moment per formula unit goes from 0.39 to 1.00 μB and the moment on one Co goes from 0.03 to 1.05 μB.", "The structure was relaxed as a metal's, since r²SCAN+U leaves it no gap.", "The remaining notes are on the crystal's structure and ground state.", "One compound that might be among its lowest competing phases, Cu₅Co₁₉O₃₂ (structure by analogy, space group R3m, with 56 atoms in its primitive cell), went uncalculated, so the energy above the hull may be too low.", "The ground state's Fermi level lies about 0.3 eV below a gap of about 0.5 eV, with 1 hole between them for every 20 atoms.", "The crystal comes out as a metal with its U, which suits insulators: a U favours moments, and an order of charges or orbitals that would open a gap can be missed."]}, "run_times": {"this_property": ["HSE06 single point (20 atoms, 108 k-points, spin-polarised): 2.8 min on 16 vCPUs (Intel Xeon).", "HSE06 first search for a lower state of the electrons (20 atoms, 108 k-points, spin-polarised): 1.7 h on 16 vCPUs (Intel Xeon).", "HSE06 single point from a lower state's moments (20 atoms, 108 k-points, spin-polarised): 8.9 min on 16 vCPUs (Intel Xeon).", "HSE06 search for a lower state of the electrons (20 atoms, 108 k-points, spin-polarised): 2.1 h on 16 vCPUs (Intel Xeon).", "HSE06 single point with a search for the band edges (20 atoms, 108 k-points, spin-polarised): 2.3 min on 16 vCPUs (Intel Xeon).", "HSE06 single point with a search for the band edges, on a denser k-mesh (20 atoms, 256 k-points, spin-polarised): 7.0 min on 16 vCPUs (Intel Xeon).", "Together these used 66 vCPU-hours."]}}